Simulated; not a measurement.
{"formula": "Ba2HgZnO2Se2", "space_group": "P3m1", "property": "band gap", "method": {"name": "HSE06, without phonons or spin–orbit coupling, but for the values that name the coupling", "program": "dft", "known_error": "In our tests on 150 semiconductors to which it gave 1 to 4 eV, HSE06 missed the measured gap by 0.3 eV on average, and was up to about 1 eV too narrow in ionic ones."}, "notes": ["The change that spin–orbit coupling makes to the gap is from HSE06 made self-consistent with it.", "In our tests on 16 gaps under 4 eV, HSE06 with the coupling was 0.2 eV narrower than measured on average, and it can be 1 eV narrower in an ionic crystal."], "values": {"band_gap_eV": 1.87, "gap_type": "direct", "valence_top_at": "Γ", "conduction_bottom_at": "Γ", "least_direct_gap_eV": 1.87, "band_gap_with_spin_orbit_eV": 1.74, "least_direct_gap_with_spin_orbit_eV": 1.74}, "structure": {"cell": {"a": 4.253, "c": 12.48}, "sites": [["Ba", "1a", 0, 0, 0], ["Ba", "1b", "1/3", "2/3", 0.4824], ["Hg", "1c", "2/3", "1/3", 0.7122], ["Zn", "1c", "2/3", "1/3", 0.2116], ["O", "1c", "2/3", "1/3", 0.0608], ["O", "1c", "2/3", "1/3", 0.5376], ["Se", "1a", 0, 0, 0.2792], ["Se", "1b", "1/3", "2/3", 0.7998]], "relaxed_in": "r²SCAN", "starting_structure": "a calculated one from the Open Quantum Materials Database"}, "ground_state": {"method": "r²SCAN", "program": "dft", "energy_above_hull_meV_per_atom": 64, "band_gap_eV": 1.37, "band_gap_with_spin_orbit_eV": 1.27, "magnetic_order": "none"}, "run_times": {"this_property": ["HSE06 single point with band energies (8 atoms, 144 k-points, bands at 1 k-point): 40 s on 16 vCPUs (Intel Xeon).", "HSE06 single point (8 atoms, 36 k-points): 17 s on 16 vCPUs (Intel Xeon).", "HSE06+SOC single point (8 atoms, 36 k-points): 2.1 min on 16 vCPUs (Intel Xeon).", "Together these used 49 vCPU-minutes."]}}